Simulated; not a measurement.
{"film": "amorphous Al₂SiO₅", "guest": "Ir", "charge": "+1", "method": "Plane-wave PAW DFT in our DFT code, at Γ, in fixed periodic cells with one added atom of the guest. Many starts were proposed by a learned potential, and r²SCAN found every structure here, with a cutoff of 330 eV, coarse grids and a held total spin. Energies are single points at those structures, with a free spin and the program's search for lower electronic states, in r²SCAN, r²SCAN+rVV10 and PBEsol at 570 eV, and in HSE06 and DD-PBE0 at 510 eV. (The cutoffs are smooth, and the program's warnings quote their upper ends, 10% higher.) Another method may prefer another site, spin or path than r²SCAN's. DD-PBE0 is PBE0 with 1/ε∞ of exact exchange, here 0.39. A full shell with a wide gap was tested for a magnetic state only in r²SCAN. There is no spin–orbit coupling, and no thermal or zero-point term. A cell's highest filled and lowest empty Kohn–Sham levels are given where they lie at the guest, shifted for its images, which can put them outside the gap.", "cells": "The film is modelled by 6 periodic cells, with no surface, which were chosen from 8 for a low energy, a wide gap and few dangling bonds. First the learned potential PET-MAD-S 1.6 quenched them from the melt at a median rate of about 70 K/ps, with springs to keep hot anions from pairing. r²SCAN, in an earlier build of our DFT code, then aged each by keeping whichever of over 100 local disturbances lowered it, and r²SCAN+rVV10 relaxed it to zero stress. This record uses 2 of them.", "check_against_measurements": "This film and charge haven't been checked. In the method's main check, which it missed, singly charged ions' barriers in SiO₂ and As₂Se₃ were about a quarter too low. Six looser comparisons were from 56% too low to 31% too high, and four disputed or doubtful measurements were missed by factors of 2 to 9.", "known_errors": "Cells' barriers scatter by a median 21% of their mean. A missed chain leaves a barrier too high, and a missed site too low. Searched twice as hard from another seed, 11 barriers under 2.8 eV moved by a mean of 7% (37% at worst). Higher ones are usually too high: 11 moved by a mean of 12% (39% at worst), mostly downwards. The RPA, at r²SCAN's structures, differed from 113 full shells' barriers by a mean of 4%, and VASP's r²SCAN from 14 barriers by 1%. In cells four times as large, 9 barriers at charge +1 moved by a mean of 1.4%, and 3 other saddles weren't found again. Real films have rarer and deeper traps, and other defects, than a few small cells do.", "film_alone": {"atoms_in_a_cell": {"Al": 28, "O": 70, "Si": 14}, "density_g_per_cm3": 2.85, "r²SCAN_permittivity_at_Γ_as_a_median_of_three_cells": {"static": 6.53, "optical": 2.55}, "gap_at_Γ_eV": {"r²SCAN": 4.64, "r²SCAN+rVV10": 4.55, "PBEsol": 3.92, "HSE06": 5.75, "DD-PBE0": 7.94}}, "definitions": "A cell's barrier is the highest top on the lowest chain of hops found that takes the guest from its lowest site to a site at least 10 Å away, and counts from the lowest site. The search, in r²SCAN, pulled the guest from the low sites in many directions, ran elastic bands between some of them, converged the saddles that mattered, and relaxed to both sides of each. The other methods were run only at the first site and r²SCAN's one or two highest tops, so they can miss their own highest. It's that atom's own barrier, with no field and no other defect. The charge is the whole cell's, and the barrier has no correction for its images. The film's strain energy is that of its atoms as they stand, with the guest taken away, over the untouched film. Its lasting change compares the last site with the first, each emptied and relaxed. Two of the film's atoms count as bonded up to 0.33 Å over their covalent radii's sum, unless both are Si, Ge, B or P and they share two or more N, O or C neighbours. A bond is listed as broken or made only if their distance also changes by over 0.5 Å, and a metal's contacts with metals, Si or Ge aren't listed.", "this_charge's_mean_energy_over_the_stablest_at_mid-gap_eV": {"r²SCAN": 0.17, "HSE06": 0.0}, "mean_barrier_eV": {"r²SCAN": 2.53, "r²SCAN+rVV10": 2.54, "PBEsol": 2.69, "HSE06": 2.56, "DD-PBE0": 2.62}, "methods_spread_percent_of_r²SCAN's": 6, "methods_agree_on_the_cells'_order": true, "rates": {"about": "log₁₀ of the rate a second of such a move, from each method's mean barrier, with an assumed prefactor of 10¹³ a second, no field, and the film and the charge unchanged. An error of 0.2 eV is 1.5 powers of ten at 400 °C.", "100 °C": {"r²SCAN": -21.2, "r²SCAN+rVV10": -21.3, "PBEsol": -23.3, "HSE06": -21.6, "DD-PBE0": -22.4, "r²SCAN's_slowest_and_fastest_cells": [-21.6, -20.8]}, "400 °C": {"r²SCAN": -5.9, "r²SCAN+rVV10": -6.0, "PBEsol": -7.1, "HSE06": -6.2, "DD-PBE0": -6.6, "r²SCAN's_slowest_and_fastest_cells": [-6.2, -5.8]}}, "by_cell": {"cell 1": {"search": "11 paths that a learned potential proposed, 431 pulls (8 of them drawing together atoms of the film that had lost a bond) and 31 bands met 257 sites and 66 converged saddles, in 21,651 force calls, of which the last 4,426 gained little or nothing.", "barrier_eV": {"r²SCAN": 2.51, "r²SCAN+rVV10": 2.51, "PBEsol": 2.68, "HSE06": 2.49, "DD-PBE0": 2.59}, "r²SCAN": {"lowest_site": {"film's_bonds_changed": {"broken": {"Al–O": 3, "Si–O": 2}, "made": {"Al–O": 3, "Si–O": 1}}, "neighbours_Å": "O 2.02, O 2.03, O 2.15, Si 2.26, O 2.35", "guest's_Bader_charge_e": 0.25, "cell's_moment_μB": 0, "highest_filled_level": {"over_the_film's_valence_edge_eV": 0.54, "share_on_the_guest": 0.61}, "lowest_empty_level": {"over_the_film's_valence_edge_eV": 3.35, "share_on_the_guest": 0.53}, "film's_strain_energy_eV": 4.78, "atoms_within_3.6_Å_of_the_guest_xyz": "O 0.43 0.79 -1.80; O -0.89 -1.66 -0.77; O -0.63 -1.08 1.75; Si -2.00 1.06 -0.04; O 1.09 2.02 0.49; Al 0.11 2.38 -1.11; Si -1.46 -2.10 0.76; O -1.54 2.51 -0.57; O -0.56 1.38 2.61; O 1.35 -1.55 -2.29; Al 2.04 0.13 -2.52; O -3.07 0.33 -1.03; O -2.78 1.04 1.44; Al -0.20 -2.39 -2.28; Al -0.65 -0.22 3.38; O -3.01 -1.60 0.74; Al 0.71 2.58 2.25"}, "highest_top": {"distance_from_the_lowest_site_Å": 1.5, "film's_bonds_changed_since_then": {"broken": {"Al–O": 1}, "made": {"Al–O": 3, "Si–O": 1}}, "neighbours_Å": "O 1.93, O 2.03, O 2.13, O 2.27, Si 2.35, Si 2.47, Al 2.47", "guest's_Bader_charge_e": 0.18, "cell's_moment_μB": 0, "highest_filled_level": {"over_the_film's_valence_edge_eV": 0.69, "share_on_the_guest": 0.58}, "lowest_empty_level": {"over_the_film's_valence_edge_eV": 2.93, "share_on_the_guest": 0.47}, "film's_strain_energy_eV": 5.12, "atoms_within_3.6_Å_of_the_guest_xyz": "O 0.95 1.56 -0.61; O 1.66 -0.84 -0.80; O -1.21 -1.75 0.07; O -2.15 0.68 0.23; Si -1.22 1.15 1.65; Si -0.94 -1.39 1.81; Al 0.09 -2.20 -1.13; O -0.54 0.02 2.72; Al 2.56 0.85 -1.26; O -0.75 2.72 1.27; Al 0.81 2.98 0.39; O -0.38 -1.71 -2.66; O -1.98 1.20 -2.37; Al 2.66 -2.04 0.16; O -2.56 -1.14 2.10; O -0.21 -2.67 2.30; O 1.22 -3.31 -0.32"}, "hops": [{"top_eV": 2.51, "top_is": "the highest point of a pull or a band, as no saddle converged", "neighbours_at_the_top_Å": "O 1.93, O 2.03, O 2.13, O 2.27, Si 2.35, Si 2.47, Al 2.47", "next_site_eV": 0.52, "neighbours_there_Å": "O 1.99, O 2.03, O 2.14, O 2.19, Al 2.31", "guest_moves_Å": 3.0, "film's_largest_move_Å": 1.6, "lesser_sites_passed": 3}, {"top_eV": 2.34, "neighbours_at_the_top_Å": "O 2.02, O 2.05, O 2.08, Si 2.24, O 2.46", "next_site_eV": 0.07, "neighbours_there_Å": "O 2.04, O 2.05, O 2.08, O 2.10, Si 2.35", "guest_moves_Å": 1.8, "film's_largest_move_Å": 1.2, "lesser_sites_passed": 2}, {"top_eV": 1.7, "neighbours_at_the_top_Å": "O 2.08, O 2.09, O 2.20, O 2.37", "next_site_eV": 0.7, "neighbours_there_Å": "O 2.05, O 2.09, O 2.14, O 2.31", "guest_moves_Å": 2.1, "film's_largest_move_Å": 0.9, "lesser_sites_passed": 2}, {"top_eV": 2.23, "neighbours_at_the_top_Å": "O 2.08, O 2.12, O 2.16", "next_site_eV": 0.37, "neighbours_there_Å": "O 2.07, O 2.10, O 2.13, O 2.20, Al 2.61", "guest_moves_Å": 2.5, "film's_largest_move_Å": 1.1, "lesser_sites_passed": 2}, {"top_eV": 2.47, "neighbours_at_the_top_Å": "O 1.87, O 1.89, Al 2.43, O 2.65", "next_site_eV": 0.98, "neighbours_there_Å": "O 2.03, O 2.07, O 2.08, O 2.34, Al 3.17", "guest_moves_Å": 3.4, "film's_largest_move_Å": 1.3, "lesser_sites_passed": 2}, {"top_eV": 2.16, "neighbours_at_the_top_Å": "O 2.06, O 2.09, O 2.16, O 2.52, Al 2.63", "next_site_eV": 1.27, "neighbours_there_Å": "O 2.02, O 2.13, O 2.30, O 2.44, Al 2.45, O 2.53", "guest_moves_Å": 2.2, "film's_largest_move_Å": 1.0, "lesser_sites_passed": 6}], "film's_bonds_changed_at_the_end": {"broken": {"Al–O": 3, "Si–O": 1}, "made": {"Al–O": 3, "Si–O": 2}}, "lasting_change_in_the_film_eV": -1.15}}, "cell 2": {"search": "11 paths that a learned potential proposed, 278 pulls and 25 bands met 168 sites and 52 converged saddles, in 12,526 force calls, of which the last 4,267 gained little or nothing.", "barrier_eV": {"r²SCAN": 2.56, "r²SCAN+rVV10": 2.57, "PBEsol": 2.7, "HSE06": 2.63, "DD-PBE0": 2.65}, "r²SCAN": {"lowest_site": {"film's_bonds_changed": "none", "neighbours_Å": "O 2.10, O 2.10, O 2.12, O 2.18", "guest's_Bader_charge_e": 0.39, "cell's_moment_μB": 0, "highest_filled_level": {"over_the_film's_valence_edge_eV": 1.54, "share_on_the_guest": 0.79}, "film's_strain_energy_eV": 1.16, "atoms_within_3.6_Å_of_the_guest_xyz": "O 0.10 2.10 -0.01; O 2.01 -0.52 0.35; O -2.00 0.61 -0.34; O 0.20 -2.16 -0.18; Si 1.68 -1.74 -0.73; Al -2.58 -0.62 0.80; Al -1.63 2.33 0.05; O 1.80 -1.18 -2.32; Al 1.65 2.82 0.33; Al 2.78 0.11 1.82; O 2.11 1.80 1.83; O 0.12 -1.30 3.09; O -2.31 -0.21 2.43; O -2.21 -0.66 -2.60; Si -0.99 -0.21 3.33; O -2.65 -2.28 0.16; Al -1.20 -3.29 0.21"}, "highest_top": {"distance_from_the_lowest_site_Å": 9.9, "film's_bonds_changed_since_then": "none", "neighbours_Å": "O 2.06, O 2.06, Si 2.32, O 2.48, O 2.50, O 2.53, Al 2.56", "guest's_Bader_charge_e": 0.31, "cell's_moment_μB": 0.0, "guest's_Hirshfeld_moment_μB": 0.09, "highest_filled_level": {"over_the_film's_valence_edge_eV": 0.26, "share_on_the_guest": 0.63}, "lowest_empty_level": {"over_the_film's_valence_edge_eV": 1.86, "share_on_the_guest": 0.59}, "film's_strain_energy_eV": 2.13, "atoms_within_3.6_Å_of_the_guest_xyz": "O -1.87 0.86 -0.18; O 1.82 -0.98 0.04; Si -0.87 2.08 0.57; O -0.41 -2.43 0.31; O 0.38 1.85 -1.65; O 0.49 -0.83 2.34; Al 0.84 -2.13 -1.14; O 1.00 2.51 0.73; Si 1.71 2.25 -0.78; Al 2.36 -0.51 1.67; O 1.58 -1.02 -2.40; O -0.97 1.94 2.17; Si -3.16 -0.16 0.10; Al -0.28 -2.44 2.15; Al 2.91 -0.52 -1.40; O 2.83 1.19 -1.15; O -0.60 -2.60 -2.11; O -3.02 -0.65 1.61; Al -1.76 -2.94 -0.77; O -3.06 -1.53 -0.88"}, "hops": [{"top_eV": 2.38, "neighbours_at_the_top_Å": "O 2.02, O 2.07, O 2.16, Al 2.43, O 2.59, O 2.61", "next_site_eV": 1.19, "neighbours_there_Å": "O 2.06, O 2.08, O 2.17, O 2.19, Al 2.59", "guest_moves_Å": 4.3, "film's_largest_move_Å": 0.7, "lesser_sites_passed": 5}, {"top_eV": 2.28, "neighbours_at_the_top_Å": "O 2.13, O 2.13, O 2.41, O 2.47", "next_site_eV": 0.16, "neighbours_there_Å": "O 2.13, O 2.15, O 2.21, O 2.24, Al 2.52", "guest_moves_Å": 5.4, "film's_largest_move_Å": 0.9, "lesser_sites_passed": 7}, {"top_eV": 1.36, "neighbours_at_the_top_Å": "O 2.02, O 2.04, O 2.49", "next_site_eV": 0.26, "neighbours_there_Å": "O 2.04, O 2.08, O 2.12, O 2.19, Si 2.40", "guest_moves_Å": 1.6, "film's_largest_move_Å": 0.5}, {"top_eV": 1.92, "top_is": "the highest point of a pull or a band, as no saddle converged", "neighbours_at_the_top_Å": "O 1.98, O 2.02, O 2.04", "next_site_eV": 0.48, "neighbours_there_Å": "O 2.07, O 2.09, O 2.13, O 2.16", "guest_moves_Å": 3.4, "film's_largest_move_Å": 0.6, "lesser_sites_passed": 1}, {"top_eV": 2.49, "neighbours_at_the_top_Å": "O 1.98, O 2.34, Al 2.41, O 2.43, O 2.46", "next_site_eV": 1.37, "neighbours_there_Å": "O 2.03, O 2.14, O 2.18, O 2.19, Al 2.43", "guest_moves_Å": 3.7, "film's_largest_move_Å": 0.5, "lesser_sites_passed": 5}, {"top_eV": 2.56, "neighbours_at_the_top_Å": "O 2.06, O 2.06, Si 2.32, O 2.48, O 2.50, O 2.53, Al 2.56", "next_site_eV": 1.61, "neighbours_there_Å": "O 2.04, O 2.10, O 2.13, O 2.13, Si 2.35", "guest_moves_Å": 2.8, "film's_largest_move_Å": 0.5, "lesser_sites_passed": 3}], "film's_bonds_changed_at_the_end": {"made": {"Al–O": 1}}, "lasting_change_in_the_film_eV": 0.0}}}, "doubts": ["Some of these results are doubtful; see the notes after them."], "notes_on_the_results": {"doubts": ["The highest top in cell 1 is the highest point of a pull or a band, as no saddle converged, so it's rough."]}, "run_times": ["further relaxations at one charge, in r²SCAN at the searches' cutoff, in our DFT code, 2 runs (113 atoms): 82 to 108 s each on one H100.", "a stretch of the search for hops, in r²SCAN at the searches' cutoff, in our DFT code, 4 runs (113 atoms): 492 to 1,723 s each on one H100.", "searches for saddles and their ends with a learned potential, and not DFT, 4 runs (113 atoms): 463 to 711 s each on one shared H100.", "saddles from proposed paths, in r²SCAN at the searches' cutoff, in our DFT code, 2 runs (113 atoms): 204 to 289 s each on one H100.", "bands that could complete a lower chain, in r²SCAN at the searches' cutoff, in our DFT code, 2 runs (113 atoms): 51 to 82 s each on one H100.", "single points in r²SCAN, with the search for lower states, in our DFT code, 7 runs (112 to 113 atoms): 93 to 1,426 s each on 8 vCPUs (AMD EPYC 9755, Intel Xeon 6975P-C, Intel Xeon Platinum 8375C).", "single points in r²SCAN, then r²SCAN+rVV10, then PBEsol, with the search for lower states, in our DFT code, 6 runs (113 atoms): 229 to 1,101 s each on 8 vCPUs (AMD EPYC 9755, Intel Xeon Platinum 8375C).", "single points in HSE06, then DD-PBE0, with the search for lower states, in our DFT code, 6 runs (113 atoms): 29 to 73 s each on one H100.", "relaxations of the film with the guest taken out, in r²SCAN at the searches' cutoff, in our DFT code, 2 runs (112 atoms): 148 to 238 s each on 4 vCPUs (AMD EPYC 9755)."]}